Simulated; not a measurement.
{"series": "A molecule breaks one of a surface atom's bonds (the proton's relay: none; the surface: Ge(110), with one F on each top Ge atom; the site: 1; the bond: to *GeF (a chain bond); the atom's end groups: F; the atom's bonds to the solid: 3)", "what_changes": "the etchant", "about": "These values are gathered from the members' own records, and the series may have further members that aren't given here. A pair of members is compared in the methods that have both. The methods disagree on it if two put it in opposite orders, each by more than any stated margin, and it's otherwise too close to tell if one is within that margin. Signs are counted likewise. A percentage is null where the mean size is within the margin. Agreement between methods doesn't show that they're right.", "quantities": [{"quantity": "the barrier from the lowest earlier minimum on the surface to the saddle, in eV", "methods_and_checks": ["Plane-wave PAW DFT on slabs in VASP 6.6.1, with no zero-point terms. A learned potential proposed the structures, r²SCAN+rVV10 converged them, and any other method is a single point on those. Where 17 saddles from the same search were set against experiments, mostly for small molecules on silicon and metals, r²SCAN+rVV10's energy from the gas was off by 0.38 eV on average (70% of their mean size), and too low in 16. Against seven measured activation energies of eliminations from silanes, halodisilanes and germanes in the gas, r²SCAN+rVV10 with zero-point terms was off by 0.18 eV on average (8%), and missed our mark on the changes between like reactions (0.28 eV off, or about 100% of their mean size). On those molecules ωB97M-V (7%) and CCSD(T) (5%) met our marks. The highest step of one atom's removal didn't predict the measured activation energies of eight whole etches of Si and SiO₂, and missed our mark. Three of those, all by halogens or their atoms, had a stage for which no path to a stable product was found, and the other five were off by 0.8 eV on average (about 80%). These checks, and any counts of repeated searches, are from calculations in our DFT code, another code. The quickest 26 of 28 steps that were searched afresh in both codes had the same sort of outcome, though in one a search found only a part of the path. Their r²SCAN+rVV10 barriers and other energies differed by a mean 0.018 eV (under 2%), and by at most 0.05 eV but for two reaction energies (0.13 and 0.28 eV), whose searches probably found different products. The other 2 weren't compared. RPBE has no dispersion term, so can put a state that dispersion binds, as it does a large adsorbed molecule, far too high. The methods' agreement is therefore also counted without it. A value “on a cluster” is a hybrid's on the slab, corrected to the named method on a cluster that is cut from it, and so isn't independent of that hybrid's."], "members": [{"member": "HCl", "r²SCAN+rVV10": 1.75, "HSE06-D3(BJ)": 1.97, "rev-vdW-DF2": 1.59, "RPBE": 1.93, "ωB97M-V on a cluster": 2.19}, {"member": "H₂O", "r²SCAN+rVV10": 1.65, "HSE06-D3(BJ)": 1.9, "rev-vdW-DF2": 1.63, "RPBE": 2.0, "ωB97M-V on a cluster": 1.91}], "agreement": {"margin": 0.03, "all methods but RPBE and ωB97M-V on a cluster": {"on_each_member's_sign": {"agree": 2, "disagree": 0}, "on_each_pair's_order": {"agree": 0, "disagree": 1}}, "all methods": {"on_each_member's_sign": {"agree": 2, "disagree": 0}, "on_each_pair's_order": {"agree": 0, "disagree": 1}}, "HSE06-D3(BJ) against r²SCAN+rVV10": {"on_each_member's_sign": {"agree": 2, "disagree": 0}, "on_each_pair's_order": {"agree": 1, "disagree": 0}, "mean_difference": 0.235, "mean_absolute_difference_as_percent_of_the_mean_size": 13.8, "mean_absolute_difference_in_changes_between_members_as_percent_of_their_mean_size": 30.0}, "rev-vdW-DF2 against r²SCAN+rVV10": {"on_each_member's_sign": {"agree": 2, "disagree": 0}, "on_each_pair's_order": {"agree": 0, "disagree": 1}, "mean_difference": -0.09, "mean_absolute_difference_as_percent_of_the_mean_size": 5.3, "mean_absolute_difference_in_changes_between_members_as_percent_of_their_mean_size": 140.0}, "RPBE against r²SCAN+rVV10": {"on_each_member's_sign": {"agree": 2, "disagree": 0}, "on_each_pair's_order": {"agree": 0, "disagree": 1}, "mean_difference": 0.265, "mean_absolute_difference_as_percent_of_the_mean_size": 15.6, "mean_absolute_difference_in_changes_between_members_as_percent_of_their_mean_size": 170.0}, "ωB97M-V on a cluster against r²SCAN+rVV10": {"on_each_member's_sign": {"agree": 2, "disagree": 0}, "on_each_pair's_order": {"agree": 1, "disagree": 0}, "mean_difference": 0.35, "mean_absolute_difference_as_percent_of_the_mean_size": 20.6, "mean_absolute_difference_in_changes_between_members_as_percent_of_their_mean_size": 180.0}}}, {"quantity": "the largest rise on the whole way from the reactants to the products, any desorption included, in eV", "methods_and_checks": ["Plane-wave PAW DFT on slabs in VASP 6.6.1, with no zero-point terms. A learned potential proposed the structures, r²SCAN+rVV10 converged them, and any other method is a single point on those. Where 17 saddles from the same search were set against experiments, mostly for small molecules on silicon and metals, r²SCAN+rVV10's energy from the gas was off by 0.38 eV on average (70% of their mean size), and too low in 16. Against seven measured activation energies of eliminations from silanes, halodisilanes and germanes in the gas, r²SCAN+rVV10 with zero-point terms was off by 0.18 eV on average (8%), and missed our mark on the changes between like reactions (0.28 eV off, or about 100% of their mean size). On those molecules ωB97M-V (7%) and CCSD(T) (5%) met our marks. The highest step of one atom's removal didn't predict the measured activation energies of eight whole etches of Si and SiO₂, and missed our mark. Three of those, all by halogens or their atoms, had a stage for which no path to a stable product was found, and the other five were off by 0.8 eV on average (about 80%). These checks, and any counts of repeated searches, are from calculations in our DFT code, another code. The quickest 26 of 28 steps that were searched afresh in both codes had the same sort of outcome, though in one a search found only a part of the path. Their r²SCAN+rVV10 barriers and other energies differed by a mean 0.018 eV (under 2%), and by at most 0.05 eV but for two reaction energies (0.13 and 0.28 eV), whose searches probably found different products. The other 2 weren't compared. RPBE has no dispersion term, so can put a state that dispersion binds, as it does a large adsorbed molecule, far too high. The methods' agreement is therefore also counted without it. A value “on a cluster” is a hybrid's on the slab, corrected to the named method on a cluster that is cut from it, and so isn't independent of that hybrid's."], "members": [{"member": "HCl", "r²SCAN+rVV10": 1.75, "HSE06-D3(BJ)": 1.97, "rev-vdW-DF2": 1.59, "RPBE": 2.03, "ωB97M-V on a cluster": 2.19}, {"member": "H₂O", "r²SCAN+rVV10": 1.65, "HSE06-D3(BJ)": 1.9, "rev-vdW-DF2": 1.63, "RPBE": 2.0, "ωB97M-V on a cluster": 1.91}], "agreement": {"margin": 0.03, "all methods but RPBE and ωB97M-V on a cluster": {"on_each_member's_sign": {"agree": 2, "disagree": 0}, "on_each_pair's_order": {"agree": 0, "disagree": 1}}, "all methods": {"on_each_member's_sign": {"agree": 2, "disagree": 0}, "on_each_pair's_order": {"agree": 0, "disagree": 1}}, "HSE06-D3(BJ) against r²SCAN+rVV10": {"on_each_member's_sign": {"agree": 2, "disagree": 0}, "on_each_pair's_order": {"agree": 1, "disagree": 0}, "mean_difference": 0.235, "mean_absolute_difference_as_percent_of_the_mean_size": 13.8, "mean_absolute_difference_in_changes_between_members_as_percent_of_their_mean_size": 30.0}, "rev-vdW-DF2 against r²SCAN+rVV10": {"on_each_member's_sign": {"agree": 2, "disagree": 0}, "on_each_pair's_order": {"agree": 0, "disagree": 1}, "mean_difference": -0.09, "mean_absolute_difference_as_percent_of_the_mean_size": 5.3, "mean_absolute_difference_in_changes_between_members_as_percent_of_their_mean_size": 140.0}, "RPBE against r²SCAN+rVV10": {"on_each_member's_sign": {"agree": 2, "disagree": 0}, "on_each_pair's_order": {"agree": 0, "disagree": 0, "too_close_to_tell": 1}, "mean_difference": 0.315, "mean_absolute_difference_as_percent_of_the_mean_size": 18.5, "mean_absolute_difference_in_changes_between_members_as_percent_of_their_mean_size": 70.0}, "ωB97M-V on a cluster against r²SCAN+rVV10": {"on_each_member's_sign": {"agree": 2, "disagree": 0}, "on_each_pair's_order": {"agree": 1, "disagree": 0}, "mean_difference": 0.35, "mean_absolute_difference_as_percent_of_the_mean_size": 20.6, "mean_absolute_difference_in_changes_between_members_as_percent_of_their_mean_size": 180.0}}}, {"quantity": "the saddle's energy from the gas, in eV", "methods_and_checks": ["Plane-wave PAW DFT on slabs in VASP 6.6.1, with no zero-point terms. A learned potential proposed the structures, r²SCAN+rVV10 converged them, and any other method is a single point on those. Where 17 saddles from the same search were set against experiments, mostly for small molecules on silicon and metals, r²SCAN+rVV10's energy from the gas was off by 0.38 eV on average (70% of their mean size), and too low in 16. Against seven measured activation energies of eliminations from silanes, halodisilanes and germanes in the gas, r²SCAN+rVV10 with zero-point terms was off by 0.18 eV on average (8%), and missed our mark on the changes between like reactions (0.28 eV off, or about 100% of their mean size). On those molecules ωB97M-V (7%) and CCSD(T) (5%) met our marks. The highest step of one atom's removal didn't predict the measured activation energies of eight whole etches of Si and SiO₂, and missed our mark. Three of those, all by halogens or their atoms, had a stage for which no path to a stable product was found, and the other five were off by 0.8 eV on average (about 80%). These checks, and any counts of repeated searches, are from calculations in our DFT code, another code. The quickest 26 of 28 steps that were searched afresh in both codes had the same sort of outcome, though in one a search found only a part of the path. Their r²SCAN+rVV10 barriers and other energies differed by a mean 0.018 eV (under 2%), and by at most 0.05 eV but for two reaction energies (0.13 and 0.28 eV), whose searches probably found different products. The other 2 weren't compared. RPBE has no dispersion term, so can put a state that dispersion binds, as it does a large adsorbed molecule, far too high. The methods' agreement is therefore also counted without it. A value “on a cluster” is a hybrid's on the slab, corrected to the named method on a cluster that is cut from it, and so isn't independent of that hybrid's."], "members": [{"member": "HCl", "r²SCAN+rVV10": 1.39, "HSE06-D3(BJ)": 1.69, "rev-vdW-DF2": 1.3, "RPBE": 2.03, "ωB97M-V on a cluster": 1.89}, {"member": "H₂O", "r²SCAN+rVV10": 1.03, "HSE06-D3(BJ)": 1.42, "rev-vdW-DF2": 1.08, "RPBE": 1.88, "ωB97M-V on a cluster": 1.41}], "agreement": {"margin": 0.03, "all methods but RPBE and ωB97M-V on a cluster": {"on_each_member's_sign": {"agree": 2, "disagree": 0}, "on_each_pair's_order": {"agree": 1, "disagree": 0}}, "all methods": {"on_each_member's_sign": {"agree": 2, "disagree": 0}, "on_each_pair's_order": {"agree": 1, "disagree": 0}}, "HSE06-D3(BJ) against r²SCAN+rVV10": {"on_each_member's_sign": {"agree": 2, "disagree": 0}, "on_each_pair's_order": {"agree": 1, "disagree": 0}, "mean_difference": 0.345, "mean_absolute_difference_as_percent_of_the_mean_size": 28.5, "mean_absolute_difference_in_changes_between_members_as_percent_of_their_mean_size": 25.0}, "rev-vdW-DF2 against r²SCAN+rVV10": {"on_each_member's_sign": {"agree": 2, "disagree": 0}, "on_each_pair's_order": {"agree": 1, "disagree": 0}, "mean_difference": -0.02, "mean_absolute_difference_as_percent_of_the_mean_size": 5.8, "mean_absolute_difference_in_changes_between_members_as_percent_of_their_mean_size": 38.9}, "RPBE against r²SCAN+rVV10": {"on_each_member's_sign": {"agree": 2, "disagree": 0}, "on_each_pair's_order": {"agree": 1, "disagree": 0}, "mean_difference": 0.745, "mean_absolute_difference_as_percent_of_the_mean_size": 61.6, "mean_absolute_difference_in_changes_between_members_as_percent_of_their_mean_size": 58.3}, "ωB97M-V on a cluster against r²SCAN+rVV10": {"on_each_member's_sign": {"agree": 2, "disagree": 0}, "on_each_pair's_order": {"agree": 1, "disagree": 0}, "mean_difference": 0.44, "mean_absolute_difference_as_percent_of_the_mean_size": 36.4, "mean_absolute_difference_in_changes_between_members_as_percent_of_their_mean_size": 33.3}}}, {"quantity": "the adsorption energy, in eV", "methods_and_checks": ["Plane-wave PAW DFT on slabs in VASP 6.6.1, with no zero-point terms. A learned potential proposed the structures, r²SCAN+rVV10 converged them, and any other method is a single point on those. Where 17 saddles from the same search were set against experiments, mostly for small molecules on silicon and metals, r²SCAN+rVV10's energy from the gas was off by 0.38 eV on average (70% of their mean size), and too low in 16. Against seven measured activation energies of eliminations from silanes, halodisilanes and germanes in the gas, r²SCAN+rVV10 with zero-point terms was off by 0.18 eV on average (8%), and missed our mark on the changes between like reactions (0.28 eV off, or about 100% of their mean size). On those molecules ωB97M-V (7%) and CCSD(T) (5%) met our marks. The highest step of one atom's removal didn't predict the measured activation energies of eight whole etches of Si and SiO₂, and missed our mark. Three of those, all by halogens or their atoms, had a stage for which no path to a stable product was found, and the other five were off by 0.8 eV on average (about 80%). These checks, and any counts of repeated searches, are from calculations in our DFT code, another code. The quickest 26 of 28 steps that were searched afresh in both codes had the same sort of outcome, though in one a search found only a part of the path. Their r²SCAN+rVV10 barriers and other energies differed by a mean 0.018 eV (under 2%), and by at most 0.05 eV but for two reaction energies (0.13 and 0.28 eV), whose searches probably found different products. The other 2 weren't compared. RPBE has no dispersion term, so can put a state that dispersion binds, as it does a large adsorbed molecule, far too high. The methods' agreement is therefore also counted without it. A value “on a cluster” is a hybrid's on the slab, corrected to the named method on a cluster that is cut from it, and so isn't independent of that hybrid's."], "members": [{"member": "HCl", "r²SCAN+rVV10": -0.35, "HSE06-D3(BJ)": -0.28, "rev-vdW-DF2": -0.29, "RPBE": 0.1, "ωB97M-V on a cluster": -0.3}, {"member": "H₂O", "r²SCAN+rVV10": -0.63, "HSE06-D3(BJ)": -0.48, "rev-vdW-DF2": -0.55, "RPBE": -0.11, "ωB97M-V on a cluster": -0.5}], "agreement": {"margin": 0.03, "all methods but RPBE and ωB97M-V on a cluster": {"on_each_member's_sign": {"agree": 2, "disagree": 0}, "on_each_pair's_order": {"agree": 1, "disagree": 0}}, "all methods": {"on_each_member's_sign": {"agree": 1, "disagree": 1}, "on_each_pair's_order": {"agree": 1, "disagree": 0}}, "HSE06-D3(BJ) against r²SCAN+rVV10": {"on_each_member's_sign": {"agree": 2, "disagree": 0}, "on_each_pair's_order": {"agree": 1, "disagree": 0}, "mean_difference": 0.11, "mean_absolute_difference_as_percent_of_the_mean_size": 22.4, "mean_absolute_difference_in_changes_between_members_as_percent_of_their_mean_size": 28.6}, "rev-vdW-DF2 against r²SCAN+rVV10": {"on_each_member's_sign": {"agree": 2, "disagree": 0}, "on_each_pair's_order": {"agree": 1, "disagree": 0}, "mean_difference": 0.07, "mean_absolute_difference_as_percent_of_the_mean_size": 14.3, "mean_absolute_difference_in_changes_between_members_as_percent_of_their_mean_size": 7.1}, "RPBE against r²SCAN+rVV10": {"on_each_member's_sign": {"agree": 1, "disagree": 1}, "on_each_pair's_order": {"agree": 1, "disagree": 0}, "mean_difference": 0.485, "mean_absolute_difference_as_percent_of_the_mean_size": 99.0, "mean_absolute_difference_in_changes_between_members_as_percent_of_their_mean_size": 25.0}, "ωB97M-V on a cluster against r²SCAN+rVV10": {"on_each_member's_sign": {"agree": 2, "disagree": 0}, "on_each_pair's_order": {"agree": 1, "disagree": 0}, "mean_difference": 0.09, "mean_absolute_difference_as_percent_of_the_mean_size": 18.4, "mean_absolute_difference_in_changes_between_members_as_percent_of_their_mean_size": 28.6}}}, {"quantity": "the reaction energy, in eV"}]}